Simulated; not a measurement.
{"material": "amorphous SiO₂/largely crystalline HfO₂ with an oxide layer of 50% Ho and 50% W", "family": "dipole layers between amorphous silica and largely crystalline hafnia", "design": {"dopant": "W", "codopant": "Ho", "share": 50}, "added_cations_1e14_per_cm2": {"Ho": 3.63, "W": 3.63}, "method": "Learned potentials made this structure. NEP89 quenched the two films, and PET-MAD relaxed them, and then, with every mass set to 25 u, melted the middle of the stack at 5000 K, held it at 3200 K for 4.5 ps, cooled it to 1400 K in 9 ps and then to 100 K, and relaxed it. r²SCAN in our DFT code at 500 eV (PAW, Γ point, dipole correction) then relaxed it for up to 12 steps, towards 0.12 eV/Å. Atoms tagged 0 stayed where the potentials put them, and those tagged 2 moved as one body. The undoped stacks' and crystalline oxides' values were calculated beforehand in our DFT code, with the same PAW files. A threshold shift is the vacuum step of a blank, which is the same stack with a layer of HfO₂, less this stack's. The learned potential is poor for open 4f shells, so it melted Y in place of Ho, and only the DFT relaxation tells the two apart. There Ho is trivalent, with its 4f electrons held in the core, so their levels are left out of the gap.", "check_against_measurements": "This method missed its check: for six elements, differences between mean shifts were 0.32 V off, where 0.25 was allowed and predicting no change gives 0.44. That supports a large change's direction, and not its size. The other quantities are unchecked. No measured shift was compared for Ho. No measured shift was compared for W.", "limits": "There is no silicon channel, gate metal or fixed charge, and the layer was put at the interface by hand. The potentials have no explicit long-range electrostatics. PET-MAD's energies favour large dipoles more than r²SCAN's do, so it probably exaggerates differences between layers. The slab's free faces can set its gap. The melt's height is fixed by an assumed volume for each oxide, which the added thickness mostly repeats.", "note": "This is one small glass. Its step scatters from glass to glass by 0.6 to 1.2 V, depending on the layer, so only the mean of many is a prediction. A state's shares are as our DFT code divides it among the atoms, and another division would give other shares.", "caution": "Some of these results are doubtful; see the notes after them.", "zero_of_the_shifts": "The blank only adds HfO₂ to HfO₂, which should shift nothing, yet its vacuum step lies 0.26 ± 0.05 V from that of the stack with no layer, for an unknown cause. So the zero of these shifts is unsure by about that much, and those from the blank were mostly more negative than the measured ones. This layer's mean shift is negative from the blank and positive from the stack with no layer, so the calculation doesn't show which way it moves a threshold.", "threshold_shift_of_all_cells_V": {"mean": -0.226, "standard_error": 0.082, "cells": 126, "mean_from_the_stack_with_no_layer": 0.037}, "r2SCAN": {"vacuum_step_hafnia_less_silica_eV": -0.168, "slab_gap_eV": 1.701, "highest_filled_state_shares": {"O": 0.95, "Si": 0.0, "Hf": 0.05, "Ho": 0.0, "W": 0.0}, "lowest_empty_state_shares": {"O": 0.4, "Si": 0.01, "Hf": 0.0, "Ho": 0.0, "W": 0.59}, "threshold_shift_V": -0.849, "largest_force_left_eV_per_angstrom": 0.115, "dopants": {"Ho": {"effective_coordination_number": 5.13, "oxygen_bond_angstrom": 2.244, "share_of_its_oxygens_on_Si": 0.45, "share_of_its_oxygens_on_Hf": 0.25}, "W": {"effective_coordination_number": 4.54, "oxygen_bond_angstrom": 1.84, "share_of_its_oxygens_on_Si": 0.26, "share_of_its_oxygens_on_Hf": 0.42}}, "Si_O_Si_bridges": 42, "oxygens_on_one_Si": 12, "O_O_bonds": 0}, "structure_from_the_learned_potentials": {"cell_angstrom": [10.5, 10.5, 30.0], "elements": "O Si O O O Si Si Si Si O O Si O O O O Si O O O O O O Si O Si O O O O O Si O O O O Si O O Si O O Si O Si Si O O O Si Si Si Si O Si Si O Si O O O Si Si O O O O O O O O O O Hf O O O Hf Hf Hf O O O Hf O O O O Hf Hf Hf Hf O Hf Hf O O O O O Hf Hf O O O Hf Hf Hf O O O O O O O Hf O O O O O O O Hf O O Hf Hf Hf O O Hf O O O O Hf O O O O O O Hf O O O O O O O Ho O W O O O O O W W O O W Ho O O O Ho Ho", "tags": "10011101111111000001100011010111011110101011100001010001110100000111000122221112212121111111212211222121222122221112111221121212211122112211221211111111111111111111111111", "positions_angstrom": [[6.167, 1.504, 13.796], [4.524, 10.298, 5.95], [1.972, 4.996, 6.496], [3.442, 0.125, 9.987], [1.871, 3.839, 10.47], [1.769, 1.787, 13.427], [3.104, 3.962, 7.067], [0.666, 3.706, 11.542], [6.942, 2.366, 12.623], [0.626, 7.79, 10.792], [7.283, 9.507, 11.413], [9.312, 8.55, 13.465], [2.88, 0.915, 12.595], [7.179, 4.981, 10.777], [4.598, 0.019, 7.588], [3.506, 0.895, 5.287], [0.924, 6.164, 6.962], [7.426, 4.479, 6.344], [9.435, 8.549, 8.66], [6.912, 0.062, 16.145], [6.255, 2.612, 11.074], [1.912, 10.171, 6.892], [0.801, 6.593, 8.531], [9.848, 1.529, 6.295], [8.246, 9.364, 14.408], [5.86, 8.808, 11.238], [3.828, 8.836, 5.726], [5.087, 2.41, 17.372], [4.62, 3.964, 6.4], [3.425, 7.43, 19.186], [2.786, 6.323, 10.659], [10.257, 7.414, 9.487], [3.237, 8.404, 8.245], [2.574, 3.214, 13.939], [4.917, 9.903, 12.13], [8.721, 7.11, 13.137], [3.411, 10.293, 11.586], [7.57, 10.186, 7.544], [9.704, 4.058, 10.999], [2.565, 8.672, 6.771], [9.654, 9.624, 12.271], [9.697, 3.078, 6.701], [5.99, 3.976, 10.199], [8.229, 1.41, 12.203], [2.016, 7.45, 11.534], [2.15, 1.126, 6.17], [9.974, 0.565, 7.608], [9.91, 5.659, 6.578], [6.497, 2.114, 6.931], [3.1, 4.836, 10.088], [7.138, 0.727, 6.36], [8.542, 0.014, 11.461], [8.919, 4.444, 7.049], [8.658, 4.427, 8.668], [4.135, 9.626, 8.873], [8.688, 4.986, 10.154], [5.346, 8.919, 9.695], [8.256, 9.645, 16.03], [6.092, 4.233, 8.546], [2.648, 8.898, 11.705], [2.488, 2.455, 7.066], [8.942, 10.105, 8.426], [6.124, 3.7, 7.002], [1.508, 7.546, 6.288], [8.492, 1.073, 5.515], [5.789, 7.385, 11.899], [8.909, 0.279, 9.902], [9.084, 6.52, 10.11], [3.309, 4.565, 8.532], [6.03, 0.002, 5.414], [0.724, 1.404, 5.438], [4.536, 4.455, 10.719], [3.545, 2.826, 22.895], [5.295, 3.942, 23.176], [0.048, 5.352, 22.694], [5.288, 5.313, 24.645], [1.635, 6.756, 20.707], [7.084, 0.381, 20.571], [7.016, 5.538, 20.534], [7.048, 1.359, 24.286], [7.046, 0.103, 22.704], [5.349, 1.505, 20.879], [1.794, 0.063, 24.658], [5.368, 2.961, 19.385], [7.042, 8.076, 22.887], [5.198, 9.433, 21.032], [1.912, 9.466, 20.81], [10.403, 9.473, 19.124], [1.521, 8.146, 19.167], [3.604, 0.362, 20.638], [10.441, 5.587, 20.534], [1.802, 3.059, 19.443], [3.533, 5.353, 22.694], [8.803, 2.914, 19.181], [8.799, 3.941, 23.179], [8.792, 5.316, 24.646], [1.789, 1.53, 20.882], [5.338, 4.245, 21.053], [8.8, 0.064, 24.656], [5.296, 0.064, 24.659], [5.293, 9.194, 23.186], [3.486, 5.769, 20.565], [3.542, 0.102, 22.702], [1.085, 1.167, 14.676], [0.048, 2.826, 22.897], [3.539, 6.604, 24.28], [1.796, 3.944, 23.183], [0.084, 0.383, 20.566], [0.047, 0.104, 22.698], [0.041, 8.078, 22.89], [5.299, 2.506, 24.705], [1.788, 7.757, 24.709], [8.773, 4.211, 20.988], [5.347, 6.753, 20.653], [1.578, 7.954, 16.858], [3.547, 1.357, 24.286], [6.712, 5.275, 16.242], [8.669, 6.767, 20.749], [2.24, 5.9, 15.338], [1.798, 2.506, 24.713], [5.293, 7.754, 24.708], [0.239, 8.414, 14.375], [4.249, 5.302, 13.374], [7.04, 6.607, 24.275], [1.752, 4.273, 21.074], [7.038, 5.352, 22.69], [5.299, 8.277, 19.268], [8.793, 9.194, 23.182], [0.047, 1.355, 24.286], [7.043, 4.211, 19.026], [4.151, 0.531, 15.818], [8.746, 8.231, 19.347], [7.049, 2.827, 22.892], [8.789, 7.756, 24.706], [3.532, 1.866, 19.249], [3.514, 4.378, 19.16], [1.791, 9.194, 23.183], [3.541, 8.077, 22.895], [8.848, 1.481, 20.723], [7.049, 1.735, 19.019], [1.792, 5.314, 24.656], [8.797, 2.507, 24.712], [8.78, 9.445, 21.059], [0.041, 6.608, 24.279], [6.301, 7.592, 14.905], [0.718, 2.281, 12.271], [0.149, 1.74, 18.966], [1.068, 4.819, 12.659], [7.237, 3.796, 13.32], [2.291, 2.456, 17.241], [5.056, 7.657, 17.196], [5.504, 10.0, 14.477], [2.0, 10.466, 17.504], [3.471, 1.0, 17.413], [3.192, 8.786, 14.772], [9.588, 10.242, 16.556], [4.239, 10.13, 18.699], [2.066, 6.933, 13.11], [7.062, 9.443, 19.138], [6.602, 6.99, 16.622], [2.587, 5.043, 13.762], [8.816, 2.635, 17.1], [8.14, 8.158, 16.799], [1.806, 7.82, 15.135], [6.872, 2.337, 16.202], [7.023, 6.924, 18.681], [0.071, 4.221, 19.063], [10.383, 6.968, 18.921], [0.279, 1.432, 16.711], [6.84, 6.004, 13.17]]}, "structure_after_r2SCAN": {"cell_angstrom": [10.5, 10.5, 30.0], "elements": "O Si O O O Si Si Si Si O O Si O O O O Si O O O O O O Si O Si O O O O O Si O O O O Si O O Si O O Si O Si Si O O O Si Si Si Si O Si Si O Si O O O Si Si O O O O O O O O O O Hf O O O Hf Hf Hf O O O Hf O O O O Hf Hf Hf Hf O Hf Hf O O O O O Hf Hf O O O Hf Hf Hf O O O O O O O Hf O O O O O O O Hf O O Hf Hf Hf O O Hf O O O O Hf O O O O O O Hf O O O O O O O Ho O W O O O O O W W O O W Ho O O O Ho Ho", "tags": "10011101111111000001100011010111011110101011100001010001110100000111000122221112212121111111212211222121222122221112111221121212211122112211221211111111111111111111111111", "positions_angstrom": [[5.96, 1.569, 13.623], [4.524, 10.298, 5.95], [1.972, 4.996, 6.496], [3.422, 0.157, 9.932], [1.795, 3.967, 10.412], [1.69, 1.799, 13.316], [3.104, 3.962, 7.067], [0.622, 3.78, 11.504], [6.864, 2.391, 12.549], [0.546, 7.6, 10.845], [7.193, 9.544, 11.398], [9.242, 8.581, 13.312], [2.829, 0.89, 12.554], [7.118, 4.993, 10.765], [4.598, 0.019, 7.588], [3.506, 0.895, 5.287], [0.924, 6.164, 6.962], [7.426, 4.479, 6.344], [9.435, 8.549, 8.66], [6.626, 0.172, 15.84], [6.245, 2.593, 10.979], [1.912, 10.171, 6.892], [0.801, 6.593, 8.531], [9.848, 1.529, 6.295], [8.3, 9.557, 14.197], [5.817, 8.763, 11.217], [3.828, 8.836, 5.726], [4.668, 2.804, 16.926], [4.62, 3.964, 6.4], [3.079, 7.862, 18.795], [2.855, 6.388, 10.575], [10.217, 7.382, 9.482], [3.237, 8.404, 8.245], [2.501, 3.193, 13.88], [4.797, 9.82, 12.063], [8.583, 7.15, 13.099], [3.323, 10.282, 11.512], [7.57, 10.186, 7.544], [9.646, 4.137, 11.017], [2.565, 8.672, 6.771], [9.617, 9.593, 12.073], [9.697, 3.078, 6.701], [5.954, 3.982, 10.183], [8.17, 1.42, 12.196], [2.01, 7.422, 11.479], [2.15, 1.126, 6.17], [9.974, 0.565, 7.608], [9.91, 5.659, 6.578], [6.497, 2.114, 6.931], [3.094, 4.87, 10.07], [7.138, 0.727, 6.36], [8.462, 0.039, 11.416], [8.919, 4.444, 7.049], [8.658, 4.427, 8.668], [4.135, 9.626, 8.873], [8.615, 5.014, 10.145], [5.335, 8.901, 9.666], [8.038, 9.87, 15.76], [6.092, 4.233, 8.546], [2.483, 8.936, 11.554], [2.488, 2.455, 7.066], [8.942, 10.105, 8.426], [6.124, 3.7, 7.002], [1.508, 7.546, 6.288], [8.492, 1.073, 5.515], [5.752, 7.321, 11.822], [8.821, 0.328, 9.862], [8.965, 6.553, 10.024], [3.309, 4.565, 8.532], [6.03, 0.002, 5.414], [0.724, 1.404, 5.438], [4.497, 4.421, 10.724], [3.168, 3.305, 22.45], [4.918, 4.422, 22.731], [-0.329, 5.832, 22.249], [4.912, 5.792, 24.2], [1.275, 7.208, 20.317], [6.707, 0.814, 20.093], [6.65, 5.969, 20.115], [6.671, 1.838, 23.84], [6.669, 0.582, 22.259], [5.009, 1.98, 20.392], [1.417, 0.542, 24.212], [4.977, 3.415, 18.914], [6.666, 8.556, 22.442], [4.838, 9.91, 20.587], [1.578, 9.946, 20.413], [10.064, 9.892, 18.796], [1.172, 8.591, 18.816], [3.229, 0.83, 20.219], [10.074, 6.036, 20.098], [1.422, 3.516, 19.006], [3.156, 5.832, 22.249], [8.439, 3.362, 18.72], [8.422, 4.42, 22.734], [8.415, 5.795, 24.201], [1.41, 2.008, 20.459], [4.941, 4.711, 20.591], [8.424, 0.543, 24.211], [4.919, 0.543, 24.214], [4.916, 9.673, 22.741], [3.137, 6.206, 20.134], [3.165, 0.581, 22.257], [0.868, 1.192, 14.484], [-0.329, 3.305, 22.452], [3.162, 7.084, 23.835], [1.419, 4.423, 22.738], [-0.295, 0.86, 20.154], [-0.33, 0.583, 22.253], [-0.336, 8.557, 22.444], [4.922, 2.985, 24.26], [1.411, 8.236, 24.264], [8.402, 4.672, 20.539], [5.001, 7.216, 20.252], [1.4, 8.228, 16.63], [3.17, 1.836, 23.84], [6.417, 5.684, 15.698], [8.295, 7.222, 20.322], [2.153, 5.979, 15.319], [1.421, 2.985, 24.268], [4.916, 8.233, 24.262], [0.199, 8.382, 14.135], [4.203, 5.26, 13.408], [6.663, 7.086, 23.83], [1.387, 4.739, 20.615], [6.661, 5.831, 22.245], [4.923, 8.714, 18.863], [8.416, 9.673, 22.737], [-0.33, 1.834, 23.841], [6.673, 4.621, 18.595], [3.763, 0.861, 15.463], [8.411, 8.672, 18.931], [6.672, 3.306, 22.447], [8.412, 8.235, 24.261], [3.138, 2.317, 18.824], [3.155, 4.824, 18.701], [1.414, 9.673, 22.738], [3.164, 8.556, 22.45], [8.438, 1.952, 20.248], [6.678, 2.12, 18.432], [1.415, 5.793, 24.211], [8.42, 2.986, 24.267], [8.375, 9.93, 20.617], [-0.336, 7.087, 23.834], [6.141, 8.046, 14.61], [0.72, 2.303, 12.102], [-0.218, 2.183, 18.548], [1.023, 4.845, 12.668], [7.155, 3.81, 13.264], [1.886, 2.868, 16.804], [4.731, 8.044, 16.771], [5.119, 10.154, 14.327], [1.612, 10.873, 17.217], [3.07, 1.413, 17.021], [3.078, 8.901, 14.554], [9.205, 10.628, 16.446], [3.9, 10.584, 18.284], [2.145, 6.913, 13.038], [6.695, 9.832, 18.69], [6.311, 7.344, 16.304], [2.539, 5.035, 13.786], [8.51, 3.023, 16.659], [7.933, 8.402, 16.538], [1.74, 7.883, 14.964], [6.558, 2.396, 15.984], [6.635, 7.283, 18.271], [-0.313, 4.667, 18.615], [10.035, 7.408, 18.51], [-0.094, 1.803, 16.358], [6.732, 6.032, 13.236]]}, "notes_on_the_results": {"known_limit": "Where our DFT code holds a lanthanide's 4f shell in the core, it uses pslibrary's PAW files with an added f projector. That projector was set by agreement with VASP, so a repeat in VASP isn't wholly independent. "}, "run_times": ["melt and quench of 2 cells with the learned potential PET-MAD, 64 runs (170 atoms): 2,266 to 6,085 s each on 4 vCPUs (AMD EPYC, Intel Xeon).", "r²SCAN relaxation in our DFT code, 127 runs (170 atoms): 151 to 2,371 s each on 16 vCPUs (AMD EPYC, Intel Xeon).", "HSE06 single point in our DFT code, 4 runs (170 atoms): 523 to 592 s each on 16 vCPUs (AMD EPYC)."]}